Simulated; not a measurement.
{"title": "Selective deposition: Mo(CO)₆ [hexacarbonylmolybdenum] on a layer of the inhibitor PhNMe₂ [N,N-dimethylaniline] on bare Mo(110)", "layer": {"each_molecule_binds_by": "PhNMe₂ → C₈H₁₀N* + ½ H₂", "molecules_in_the_full_cell": 3, "molecules_per_nm2": 2.0, "note": "The layer is taken as given here, whether or not it would form and last at a process's temperature."}, "notation": "A star marks what is bound to the surface, and an inhibitor's group is written as its formula in square brackets.", "series": [{"series": "Selective deposition: Mo(CO)₆ [hexacarbonylmolybdenum] on a layer of PhNMe₂ [N,N-dimethylaniline] on each surface", "what_changes": "the surface"}, {"series": "Selective deposition: each precursor on a layer of PhNMe₂ [N,N-dimethylaniline] on bare Mo(110)", "what_changes": "the precursor"}, {"series": "Selective deposition: Mo(CO)₆ [hexacarbonylmolybdenum] on a layer of each inhibitor on bare Mo(110)", "what_changes": "the inhibitor"}], "method": {"slab": "The slab was cut from the bulk crystal, with 4 atomic layers. The lowest 2 are held at the bulk's places. Its pattern was then repeated in a wider cell. Learned potentials proposed the layer's packing. For this record DFT relaxed all but the 44 held atoms of the slab's 145 (Mo₈₈C₂₄H₃₀N₃), in a periodic cell of 12.96 by 13.34 Å at 117° (1.54 nm²) that is 27.5 Å high. Those atoms and that height are the full layer's.", "dft": "Plane-wave PAW DFT, with a cutoff of 540 eV (around which the plane waves fade out), a 2×2 mesh of k-points shifted from Γ by 0.5 and 0.5 of a step, Gaussian smearing of 0.2 eV and a dipole correction. Each gas is one molecule in a box, at the same cutoff. Structures were converged on r²SCAN+rVV10's own forces, to 0.05 eV/Å, or at worst 0.1, unless a doubt says otherwise, by our optimiser, in which a learned potential only chooses the next point. Each energy is then a single point with a search for lower electronic states, magnetic ones included. The values in optB88-vdW and rev-vdW-DF2 are such single points on r²SCAN+rVV10's structures, and not those methods' own minima or saddles.", "search": "The structures were proposed by the potential PET-MAD (PET-MAD-S 1.6, learned from r²SCAN without spin), with D3(BJ) added. For binding, the whole precursor was dropped on the layer from up to 32 starts, and the lowest were briefly annealed with the layer. A reaction's own start counts as bound too, unless the potential's way in to it has a hump that would hinder it. A lower start behind such a hump is noted, or listed as a reaction if it binds by over 1.8 eV. Each search's energies count from the lowest, in DFT, of a few forms of the layer alone, among them any lower one that it had itself made. These reactions were searched, unless a note says otherwise: the sort that is fastest on the clean face and up to two others, at the roomiest places that the layer leaves, and the likeliest of a few sorts of attack on the inhibitor. For each, the precursor was lowered into the layer from up to 32 starts, held with its bonds half made, and annealed. The lowest structures were climbed to saddles, or scanned along those bonds. Where the top was low, the precursor was also drawn back out by stages, to look for a higher point on its way in. DFT then converged the best path's top and its products, but didn't follow the path between them. A saddle has a negative curvature in DFT along the reacting bonds, and may have soft unstable motions besides. Where none was reached, the top is a structure that springs held, without the springs' energy, which can lie above or below the true saddle. Where the way in has a top too, the values are for the one whose free energy at 500 K is estimated to be higher, and each rate takes whichever is higher by its own method and temperature. On one way in or more, any CO or NO that lay side-on on its own metal, clear of the surface, was straightened and relaxed again. A second learned potential also annealed some of the best structures, and its structure is used where DFT found that clearly lower. A lower pose or path, or another reaction altogether, may exist.", "warnings": "The optimiser's points go through the program's interface for dynamics, which can warn of a trajectory's energy whenever the search jumps to an unrelated structure. A real change of electronic state at a given structure shows against its single point, and is then listed as a doubt.", "states": "All of these are r²SCAN+rVV10's, unless a key names another method. An atom's number is its place in the cell, and a bonded neighbour is any atom within about 1.3 times the sum of the covalent radii, which at a saddle can be a mere contact. Energies count from the surface before the step, with any arriving gas far away. The dipole is the whole cell's, and is positive where its positive end is on top. The room above a site is the mean distance to the inhibitors' nearest heavy atom from points 1.5, 3 and 4.5 Å above it, each counted up to 6 Å. Positions are those of the precursor and the atoms that hold it, with the vacuum along +z.", "rates": "Rates are by transition-state theory, from each named method's energies on r²SCAN+rVV10's structures, with a value for each temperature. The spread is the range of the methods' logarithms. rev-vdW-DF2 and optB88-vdW are close kin, so their agreement shows little. Gases are ideal, with their translation, rigid rotation, symmetry number and spin. Estimated vibrations come from a rule of ours, which turns a gas's rigid motions into soft vibrations and is fitted to calculated ones, so their prefactors are only typical ones. On 919 calculated states, most of them outside that fit, it misses the free energy's thermal part by 12% on average (about 13-fold in a rate at 280 °C), and by far more with bulky ligands, so it's shifted to match a like calculated state where there is one. For a bulky precursor that is bonded or reacting on an insulator's layer, that shift instead comes from fits of ours to how tightly its structure is held, made on about 4,000 calculated states. With each face left out in turn, they miss those states' thermal part by 5% on average (about threefold in a rate at 250 °C). They're less sure in the most crowded states, and at a top that is no saddle. On a conductor's layer the same fits are used, and are less sure, since they were made on insulators. They're corrected there by half of their mean miss on the clean face, for that precursor or else for others. Every site is taken to cover 0.2 nm², to match the calculated one, to ignore its neighbours and to trap each molecule that strikes it while it's empty. Desorption follows from that by detailed balance. “At once” marks a constant over kT/h, about 10¹³ s⁻¹, where this theory fails and no spread is given. A reaction's rate is how fast an unreacted site is converted for good, if that were its only reaction. A product can fall back until its by-product leaves, or until a further step uses it up, which is assumed to take a second. Only the time that a site spends unreacted is counted, so a rate can exceed that step's. The rate includes the wait for a molecule, so it can't exceed the collisions, and methods that all reach that limit may still differ on the barrier. Tunnelling, other conformers and a weakly bound molecule's free gliding are left out, so the spread isn't the whole error. These are single steps on an ideal face, and not rates of growth."}, "known_errors": ["This method's transition states missed our check against measurements: r²SCAN+rVV10 put 18 of 19, mostly of small molecules on silicon and metals, lower against the gas than experiments do, and was off by 0.38 eV on average (76% of their mean size, or 3.7 decades in a rate at 250 °C), and rev-vdW-DF2 by 0.30 eV (59%). A second check judged r²SCAN+rVV10's mean errors by pass marks that we fixed beforehand. Its measurements are mostly of small molecules, and its desorptions mostly of weakly bound ones, near 200 K. The 55 free-energy barriers to desorption from metals were 22% off, mostly too high, which passes, but is no better than guessing one value for all (rev-vdW-DF2 was 30% off, mostly too low, and misses). Without Au and Ag r²SCAN+rVV10's error is 32%, which would miss. The 31 on bare oxides and graphite were 18% off, which passes (rev-vdW-DF2 was 29% off, and misses). The 20 prefactors of desorption were 1.5 decades off, mostly too high, which only just passes, but is no better than guessing one value for all. The 16 free-energy barriers to a first reaction on metals were 26% off, mostly too low, which misses (rev-vdW-DF2 was 26% off, mostly too low, and misses). The 14 free-energy barriers to a layer's decomposition on metals were 51% off, mostly too high, which misses, and is no better than guessing one value for all (rev-vdW-DF2 was 50% off, and misses). The worst was four times too high, in a perfect layer that left its fragments no free site, and 3 more layers gave no value. The 10 chances that a precursor reacts at a collision were 4.2 decades off, too high in 8, which misses, and is no better than guessing one value for all (rev-vdW-DF2 was 4.0 decades off, too high in 8, and misses). About half of those references are our estimates from the dose that saturates a face, whereas the calculation is for its best site. The 12 chances that H₂ or CH₄ reacts at a collision with a metal were 1.6 decades off, too high in 12, which passes (rev-vdW-DF2 was 1.0 decades off, too high in 10, and passes). The 43 full layers' densities were 27% off, which misses. On metals the outcome was right for 42 of 43 molecules that react on heating, and 18 of 27 that leave whole, which misses. Another 5 of its slowest cases hadn't ended. No rate was checked for a precursor of Mo, Ru or Hf, on a native oxide, or for any precursor on a layer.", "The layer is one packing in a small periodic cell, on an ideal slab, and a missing molecule repeats in every cell. A real layer has a range of gaps, and boundaries and dirt, and can spread aside to make room. A co-reactant can also change it, as by hydrolysing a silane's remaining ligands. So these numbers don't say whether a real film grows. No barrier in a layer has been checked against a measurement.", "Forty cases on layers were searched again, from another seed and with twice the effort. In r²SCAN+rVV10, 76 bound states moved by 0.06 eV on average (5% of the binding), and three were lower by 0.2 to 0.9 eV. 126 reactions' tops moved by 0.15 eV (13% of their mean distance from the gas's level): 12 were lower by 0.2 to 1.3 eV, and 14 higher by 0.2 to 1.0. So the fastest rate at 250 °C moved over a hundredfold on 17 of 75 faces. Both searches share their potentials and their rules for sites, and can miss the same path.", "Outside the rates, energies are electronic ones, extrapolated to no smearing, with no zero-point, thermal or entropy terms and no spin–orbit coupling. They hold for this slab and coverage, and the slab's size wasn't varied for this case.", "These are calculated steps on ideal slabs, and no forecast of whether or where a film grows, even where the methods agree. A rule that we built on such steps called 22 of 50 published cases of selective deposition rightly (44%), where always saying “no selectivity” gets 25."], "on_the_full_layer": {"the_layer_alone": {"room_above_the_roomiest_site_Å": 2.7, "work_function_eV": 2.7, "dipole_e_Å": 1.81}, "binding": {"value": {"quantity": "adsorption energy of the whole precursor, which is negative where it binds", "eV": {"r²SCAN+rVV10": -0.62, "optB88-vdW": -0.71, "rev-vdW-DF2": -0.5}, "agreement": "The slab's 3 methods with dispersion agree on the sign, and span 0.21 eV, or 34% of r²SCAN+rVV10's value."}, "held_by": "no bond or hydrogen bond, going by distances", "shortest_distances_Å": {"its O to an inhibitor's H": 2.4}, "height_of_its_Mo_above_the_undisturbed_layer's_highest_heavy_atom_Å": 2.6, "bader_charge_of_the_bound_molecule_e": -0.12}, "reactions": [{"sort": "scission of its Mo–CO bond"}], "not_searched": ["No attack on the inhibitor was searched, since none of the usual sorts suits it and this precursor."], "rates": {"celsius": [150, 250, 350], "gas_pressure_Pa": 10, "log10_collisions_with_a_site_per_second": [4.2, 4.2, 4.1], "the_whole_molecule": {"vibrations": "estimated", "entropy_of_adsorption_J_per_mol_K_at_250_C_and_1_bar": -162, "desorption": {"log10_prefactor_per_second_at_250_C": 16.4, "arrhenius_activation_energy_eV_at_250_C": {"r²SCAN+rVV10": 0.51, "rev-vdW-DF2": 0.39, "optB88-vdW": 0.59}, "log10_rate_constant_per_second": {"r²SCAN+rVV10": [10.4, 11.5, 12.3], "rev-vdW-DF2": [11.8, 12.7, "at once"], "optB88-vdW": [9.3, 10.7, 11.6], "spread": [2.5, 2.0, null]}}, "log10_share_of_sites_taken_if_it_did_not_react": {"r²SCAN+rVV10": [-6.2, -7.4, -8.2], "rev-vdW-DF2": [-7.6, -8.6, -9.2], "optB88-vdW": [-5.1, -6.5, -7.5], "spread": [2.5, 2.1, 1.7]}}}}, "on_the_layer_with_one_molecule_missing": {"the_layer_alone": {"room_above_the_roomiest_site_Å": 4.3, "work_function_eV": 3.11, "dipole_e_Å": 1.48}, "binding": {"doubts": ["Some of these results are doubtful; see the notes after them."], "value": {"quantity": "adsorption energy of the whole precursor, which is negative where it binds", "eV": {"r²SCAN+rVV10": -5.54, "optB88-vdW": -4.8, "rev-vdW-DF2": -5.01}, "agreement": "The slab's 3 methods with dispersion agree on the sign, and span 0.74 eV, or 13% of r²SCAN+rVV10's value."}, "held_by": "bonding of its C to the face's Mo, bonding of its O to the face's Mo and bonding of its Mo to the face's Mo", "shortest_distances_Å": {"its C to the face's Mo": 2.11}, "height_of_its_Mo_above_the_undisturbed_layer's_highest_heavy_atom_Å": -0.7, "bader_charge_of_the_bound_molecule_e": -3.52, "notes_on_the_results": {"doubts": ["It counts as whole here, but has taken so much charge from the surface that it has all but reacted."]}}, "reactions": [{"sort": "scission of its Mo–CO bond", "equation": "Mo(CO)₆ → Mo(CO)₅* + CO*"}], "not_searched": ["No further reaction was searched, since in the learned potential the precursor reacts freely with the face itself."], "note_on_the_rates": "The bound precursor hardly leaves at these temperatures, so its metal is taken up however slowly it then reacts.", "rates": {"celsius": [150, 250, 350], "gas_pressure_Pa": 10, "log10_collisions_with_a_site_per_second": [4.2, 4.2, 4.1], "the_whole_molecule": {"vibrations": "estimated", "entropy_of_adsorption_J_per_mol_K_at_250_C_and_1_bar": -230, "desorption": {"log10_prefactor_per_second_at_250_C": 19.9, "arrhenius_activation_energy_eV_at_250_C": {"r²SCAN+rVV10": 5.5, "rev-vdW-DF2": 4.96, "optB88-vdW": 4.76}, "log10_rate_constant_per_second": {"r²SCAN+rVV10": [-45.6, -33.0, -24.6], "rev-vdW-DF2": [-39.2, -27.9, -20.2], "optB88-vdW": [-36.8, -25.9, -18.6], "spread": [8.8, 7.1, 6.0]}}, "log10_share_of_sites_taken_if_it_did_not_react": {"r²SCAN+rVV10": [0.0, 0.0, 0.0], "rev-vdW-DF2": [0.0, 0.0, 0.0], "optB88-vdW": [0.0, 0.0, 0.0], "spread": [0.0, 0.0, 0.0]}}, "reactions": [{"equation": "Mo(CO)₆ → Mo(CO)₅* + CO*"}]}}, "run_times": ["annealing of the layer with the learned potential PET-MAD and D3(BJ), 2 runs (126 to 145 atoms): 344 to 634 s each on 16 vCPUs (AMD EPYC).", "search for the precursor's poses on the layer with the learned potential PET-MAD and D3(BJ), 2 runs (139 to 158 atoms): 486 to 1,130 s each on 16 vCPUs (AMD EPYC, Intel Xeon).", "search for the precursor's reaction in the layer with the learned potential PET-MAD and D3(BJ), 3 runs (139 to 158 atoms): 3,433 to 4,163 s each on 16 vCPUs (AMD EPYC).", "r²SCAN+rVV10 relaxation of a molecule in the DFT code, with the learned potential PET-MAD choosing the steps (13 atoms): 85 s on 8 vCPUs (AMD EPYC).", "r²SCAN+rVV10 single point of a molecule in the DFT code, with a search for lower electronic states (13 atoms): 46 s on 8 vCPUs (AMD EPYC).", "r²SCAN+rVV10 relaxation, with the learned potential PET-MAD choosing the steps, 11 runs (126 to 158 atoms): 115 to 1,413 s each on 16 vCPUs (AMD EPYC, Intel Xeon).", "anneals by molecular dynamics, and relaxations with a learned potential, and not DFT, 4 runs (139 to 158 atoms): 141 to 182 s each on one shared H100.", "r²SCAN+rVV10 single point, with a search for lower electronic states, 8 runs (126 to 158 atoms): 910 to 4,752 s each on 16 vCPUs (AMD EPYC, Intel Xeon).", "r²SCAN+rVV10 search for a saddle in the DFT code, with the learned potential PET-MAD choosing the steps, 2 runs (139 to 158 atoms): 3,872 to 4,264 s each on 16 vCPUs (AMD EPYC, Intel Xeon).", "rev-vdW-DF2 single point, with a search for lower electronic states, 8 runs (126 to 158 atoms): 574 to 2,237 s each on 16 vCPUs (AMD EPYC, Intel Xeon).", "optB88-vdW single point, with a search for lower electronic states, 8 runs (126 to 158 atoms): 680 to 2,745 s each on 16 vCPUs (AMD EPYC, Intel Xeon).", "rev-vdW-DF2 single point of a molecule in the DFT code, with a search for lower electronic states (13 atoms): 25 s on 8 vCPUs (AMD EPYC).", "optB88-vdW single point of a molecule in the DFT code, with a search for lower electronic states (13 atoms): 25 s on 8 vCPUs (AMD EPYC)."]}